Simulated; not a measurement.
{"material": "amorphous ZrO₂ on Ga₂AsP", "family": "amorphous insulators on silicon, germanium and other cubic channels", "design": {"channel": "Ga2AsP", "host": "Zr", "guest": "Zr", "share": 0.3, "nitrogen": 0}, "what": "one periodic stack of amorphous ZrO₂ and Ga₂AsP(001), with two interfaces", "formula": "Ga48Zr40As20O92P20", "method": "A stack is periodic, with two abrupt interfaces on Ga₂AsP(001), and has no native oxide, interlayer, hydrogen or fixed charge. Both of the channel's faces end in Ga. The insulator has just enough extra anions to take the electrons of the faces' cut bonds. The channel is an unstrained, ordered cell of eight atoms, and not a random alloy. The insulator was melted and quenched between the faces by the learned potential PET-MAD, with every mass set to 25 u, under restraints that keep the channel whole, its back bonds free of anions, the anions apart and the film unpolarised. Then r²SCAN relaxed it for up to about eight steps at one k-point, with the channel's inner planes held, and lined up the two sides by the potentials at their atoms. The insulator's edges are medians over 6 cells of the glass alone, which PET-MAD quenched and r²SCAN relaxed. They are from PBE0 with 1/ε∞ of exact exchange, in one snapshot of PET-MAD's zero-point and 300 K vibrations. The channel's edges are HSE06's at r²SCAN's lattice, with the valence edge raised as spin–orbit coupling raises r²SCAN's. The code is our DFT code, but for the channel's lattice and spin–orbit shift and the glass's ε∞, which are VASP's.", "check_against_measurements": {"summary": "This method failed its check, against internal photoemission from one group on 12 channels and photoemission from seven groups on silicon. Between channels, a change in the insulator's conduction edge over the channel's valence edge was 0.68 eV off (root mean square), where 0.5 was allowed and predicting no change gives 0.70. A change of insulator was 0.69 eV off for electrons, against 0.64, and 0.87 for holes, against 0.92. Without silica, both were about twice as far off as predicting no change. Against internal photoemission, the conduction edges of insulators other than silica lay 0.5 eV too low on silicon, on average, and 0.5 eV too high on germanium. Barriers for holes were 0.7 eV too high on average, and Al₂O₃'s and HfO₂'s on silicon 0.9 to 2.3 eV too high. Nine of the alloy channels weren't compared, SiGe among them. The channel's gap, which the barrier for electrons subtracts, is unchecked, as are the density, the permittivity and the bonds.", "properties": {}}, "caveats": ["The potential feels no long-range field, and it sets where the ions near the interface end up, and so the interface's dipole. Melting eight pairs again in r²SCAN moved their mean barriers by up to 0.7 eV, and the standard errors leave that out.", "A stack has a gap if r²SCAN gives it over 0.3 eV at its one k-point. The others are averaged in, and the mean is unsound if they are the majority.", "By our own rule, a cell is partly crystallised if its cations' strongest Bragg peak is over half a perfect crystal's. Glassy ones have 0.15 to 0.4 of it, and some lie between.", "The hybrid's gaps of these glasses can miss those of real films by about 2 eV either way. Silica's is 9.9 eV against a measured 8.9 (Afanas'ev and Stesmans, 2000)."], "this_stack": {"electron_barrier_ev": 1.255, "hole_barrier_ev": 2.378, "r2scan_gap_at_one_k_point_ev": 1.986}, "mean_of_all_stacks": {"electron_barrier_ev": 1.178, "hole_barrier_ev": 2.454, "percent_with_a_gap": 100.0}, "partly_crystallised": false, "strongest_bragg_peak_of_the_cations": 0.26, "mean_atom_of_the_channel_faces": {"bonds_to_insulator_anions": 2.062, "bonds_to_insulator_cations": 0.125, "bonds_along_the_face": 0.0, "share_with_under_four_bonds": 0.0}, "largest_force_left_ev_angstrom": 0.138, "quench_ps": 13.8, "structure_from_learned_potential": {"lattice_angstrom": [[11.115, 0.0, 0.0], [0.0, 11.115, 0.0], [0.0, 0.0, 30.515]], "sites_fractional": [["Ga", 0.9963, 0.9757, 0.4536], ["Ga", 0.2453, 0.2844, 0.4542], ["Ga", 0.0039, 0.5177, 0.454], ["Ga", 0.2346, 0.721, 0.45], ["Ga", 0.4811, 0.0084, 0.4705], ["Ga", 0.8174, 0.2744, 0.4593], ["Ga", 0.4943, 0.4696, 0.4573], ["Ga", 0.7484, 0.7899, 0.4574], ["P", 0.1232, 0.393, 0.4066], ["As", 0.3682, 0.1302, 0.4162], ["P", 0.1268, 0.8648, 0.4067], ["As", 0.3891, 0.6176, 0.4107], ["P", 0.6403, 0.3635, 0.4156], ["As", 0.8925, 0.1253, 0.4083], ["P", 0.609, 0.8916, 0.4133], ["As", 0.8601, 0.6369, 0.4133], ["Ga", 0.0115, 0.2563, 0.3628], ["Ga", 0.2471, 0.0013, 0.3657], ["Ga", 0.9988, 0.7456, 0.3639], ["Ga", 0.252, 0.5057, 0.3629], ["Ga", 0.5089, 0.2461, 0.3677], ["Ga", 0.7433, 0.0042, 0.366], ["Ga", 0.5075, 0.755, 0.3655], ["Ga", 0.7429, 0.5004, 0.3667], ["P", 0.125, 0.125, 0.3187], ["As", 0.375, 0.375, 0.3187], ["P", 0.125, 0.625, 0.3187], ["As", 0.375, 0.875, 0.3187], ["P", 0.625, 0.125, 0.3187], ["As", 0.875, 0.375, 0.3187], ["P", 0.625, 0.625, 0.3187], ["As", 0.875, 0.875, 0.3187], ["Ga", 0.0044, 0.0, 0.2732], ["Ga", 0.2456, 0.25, 0.2732], ["Ga", 0.0044, 0.5, 0.2732], ["Ga", 0.2456, 0.75, 0.2732], ["Ga", 0.5044, 0.0, 0.2732], ["Ga", 0.7456, 0.25, 0.2732], ["Ga", 0.5044, 0.5, 0.2732], ["Ga", 0.7456, 0.75, 0.2732], ["P", 0.125, 0.375, 0.2277], ["As", 0.375, 0.125, 0.2277], ["P", 0.125, 0.875, 0.2277], ["As", 0.375, 0.625, 0.2277], ["P", 0.625, 0.375, 0.2277], ["As", 0.875, 0.125, 0.2277], ["P", 0.625, 0.875, 0.2277], ["As", 0.875, 0.625, 0.2277], ["Ga", 0.0044, 0.25, 0.1821], ["Ga", 0.2456, 0.0, 0.1821], ["Ga", 0.0044, 0.75, 0.1821], ["Ga", 0.2456, 0.5, 0.1821], ["Ga", 0.5044, 0.25, 0.1821], ["Ga", 0.7456, 0.0, 0.1821], ["Ga", 0.5044, 0.75, 0.1821], ["Ga", 0.7456, 0.5, 0.1821], ["P", 0.125, 0.125, 0.1366], ["As", 0.375, 0.375, 0.1366], ["P", 0.125, 0.625, 0.1366], ["As", 0.375, 0.875, 0.1366], ["P", 0.625, 0.125, 0.1366], ["As", 0.875, 0.375, 0.1366], ["P", 0.625, 0.625, 0.1366], ["As", 0.875, 0.875, 0.1366], ["Ga", 0.0078, 0.9967, 0.0894], ["Ga", 0.2432, 0.2561, 0.0916], ["Ga", 0.003, 0.4995, 0.088], ["Ga", 0.2513, 0.7433, 0.09], ["Ga", 0.5076, 0.9993, 0.092], ["Ga", 0.7551, 0.2473, 0.0903], ["Ga", 0.4966, 0.5058, 0.0877], ["Ga", 0.7523, 0.7421, 0.0909], ["P", 0.1292, 0.375, 0.0411], ["As", 0.3806, 0.137, 0.05], ["P", 0.1402, 0.8752, 0.0453], ["As", 0.3667, 0.6281, 0.0353], ["P", 0.6348, 0.3807, 0.0467], ["As", 0.8901, 0.1257, 0.0389], ["P", 0.6303, 0.8688, 0.05], ["As", 0.8839, 0.6295, 0.0389], ["Ga", 0.0516, 0.2229, 0.9934], ["Ga", 0.2689, 0.0035, 0.0034], ["Ga", 0.0414, 0.7434, 0.9962], ["Ga", 0.2302, 0.4997, 0.9868], ["Ga", 0.543, 0.2273, 0.0078], ["Ga", 0.7426, 0.9978, 0.0042], ["Ga", 0.4972, 0.783, 0.997], ["Ga", 0.7183, 0.5297, 0.9996], ["O", 0.3887, 0.9768, 0.5235], ["O", 0.5346, 0.4893, 0.6488], ["O", 0.6022, 0.0617, 0.508], ["Zr", 0.6247, 0.2992, 0.6503], ["O", 0.0106, 0.6457, 0.7898], ["O", 0.099, 0.4394, 0.5484], ["O", 0.8194, 0.215, 0.8992], ["O", 0.4684, 0.5968, 0.9016], ["Zr", 0.6307, 0.6669, 0.9189], ["O", 0.9128, 0.296, 0.593], ["O", 0.1921, 0.6206, 0.7385], ["O", 0.3426, 0.9875, 0.7019], ["Zr", 0.7622, 0.0895, 0.8457], ["O", 0.5014, 0.2243, 0.7853], ["Zr", 0.408, 0.6062, 0.6331], ["O", 0.1459, 0.2101, 0.4949], ["O", 0.9886, 0.2834, 0.7108], ["O", 0.8063, 0.7098, 0.9339], ["O", 0.9237, 0.3898, 0.4826], ["O", 0.2718, 0.4098, 0.9364], ["O", 0.3251, 0.0876, 0.6026], ["O", 0.7436, 0.0717, 0.7796], ["O", 0.2781, 0.78, 0.504], ["O", 0.9963, 0.5122, 0.7166], ["O", 0.3114, 0.1154, 0.7758], ["Zr", 0.8476, 0.7437, 0.815], ["O", 0.7032, 0.0966, 0.5861], ["Zr", 0.4886, 0.918, 0.6654], ["O", 0.5866, 0.0599, 0.8727], ["O", 0.8359, 0.6894, 0.6879], ["O", 0.9592, 0.7103, 0.5583], ["Zr", 0.9289, 0.4682, 0.777], ["O", 0.0829, 0.1113, 0.7666], ["O", 0.3882, 0.9236, 0.973], ["O", 0.528, 0.7252, 0.6704], ["O", 0.5699, 0.2883, 0.7127], ["O", 0.5263, 0.1097, 0.6498], ["O", 0.2185, 0.8542, 0.7923], ["Zr", 0.9178, 0.3634, 0.6529], ["Zr", 0.2017, 0.9826, 0.7464], ["O", 0.6693, 0.7865, 0.7729], ["Zr", 0.2233, 0.0851, 0.5381], ["O", 0.5374, 0.4669, 0.8178], ["O", 0.3173, 0.3085, 0.8479], ["Zr", 0.4416, 0.1487, 0.7251], ["O", 0.6746, 0.6935, 0.8532], ["O", 0.1872, 0.1275, 0.9722], ["O", 0.7557, 0.9774, 0.944], ["Zr", 0.7649, 0.0249, 0.5296], ["O", 0.1134, 0.8537, 0.7118], ["Zr", 0.0023, 0.7101, 0.721], ["O", 0.3281, 0.8195, 0.6361], ["O", 0.1135, 0.6113, 0.9619], ["Zr", 0.0062, 0.2925, 0.539], ["O", 0.3875, 0.1269, 0.9093], ["Zr", 0.6249, 0.3582, 0.7738], ["O", 0.2024, 0.6891, 0.5761], ["O", 0.05, 0.282, 0.9365], ["Zr", 0.5015, 0.1068, 0.5777], ["Zr", 0.6374, 0.7667, 0.5708], ["O", 0.3531, 0.3905, 0.4789], ["O", 0.8042, 0.3319, 0.7652], ["Zr", 0.5839, 0.6402, 0.7979], ["O", 0.0382, 0.3562, 0.8093], ["Zr", 0.9097, 0.1667, 0.7522], ["O", 0.8542, 0.91, 0.4799], ["Zr", 0.0971, 0.7819, 0.5297], ["O", 0.0874, 0.9662, 0.504], ["Zr", 0.1339, 0.5325, 0.6023], ["O", 0.6627, 0.7654, 0.508], ["O", 0.6016, 0.6424, 0.9863], ["Zr", 0.2183, 0.6796, 0.7977], ["Zr", 0.8959, 0.7203, 0.6195], ["O", 0.9566, 0.5301, 0.6222], ["Zr", 0.1936, 0.2447, 0.8001], ["O", 0.1178, 0.1793, 0.5786], ["O", 0.1344, 0.1905, 0.865], ["O", 0.0954, 0.648, 0.4769], ["O", 0.8621, 0.0372, 0.7072], ["O", 0.6913, 0.912, 0.6674], ["Zr", 0.8736, 0.8585, 0.9162], ["O", 0.8933, 0.8295, 0.7592], ["O", 0.913, 0.1675, 0.8239], ["Zr", 0.9753, 0.2822, 0.8736], ["O", 0.5404, 0.2889, 0.5891], ["O", 0.7902, 0.5705, 0.7974], ["Zr", 0.7268, 0.9318, 0.7368], ["O", 0.9709, 0.7353, 0.8686], ["O", 0.1795, 0.9158, 0.5748], ["O", 0.1216, 0.3646, 0.6455], ["O", 0.397, 0.6441, 0.8099], ["O", 0.2033, 0.5786, 0.8583], ["O", 0.3186, 0.2483, 0.6881], ["Zr", 0.3891, 0.4932, 0.8619], ["Zr", 0.4811, 0.2077, 0.852], ["Zr", 0.1409, 0.8811, 0.6448], ["O", 0.0198, 0.8496, 0.9513], ["O", 0.244, 0.3775, 0.7608], ["O", 0.7147, 0.4862, 0.9386], ["O", 0.9528, 0.4651, 0.8798], ["Zr", 0.2098, 0.1886, 0.6409], ["O", 0.5188, 0.9109, 0.5932], ["Zr", 0.3493, 0.8272, 0.566], ["O", 0.2547, 0.5523, 0.6611], ["Zr", 0.8057, 0.0243, 0.6394], ["O", 0.7779, 0.8857, 0.5782], ["O", 0.3801, 0.2043, 0.5346], ["Zr", 0.6696, 0.5992, 0.6797], ["Zr", 0.0549, 0.5987, 0.8961], ["O", 0.5956, 0.2339, 0.9503], ["O", 0.3304, 0.4748, 0.5875], ["O", 0.0629, 0.7117, 0.6522], ["O", 0.5594, 0.8297, 0.9365], ["Zr", 0.1757, 0.4473, 0.7072], ["O", 0.7821, 0.2103, 0.6566], ["O", 0.8527, 0.1763, 0.5102], ["Zr", 0.4266, 0.3828, 0.5452], ["O", 0.5008, 0.3566, 0.8893], ["O", 0.8232, 0.9152, 0.8524], ["O", 0.7512, 0.4364, 0.6661], ["Zr", 0.677, 0.3332, 0.9082], ["O", 0.1295, 0.0547, 0.6687], ["O", 0.5542, 0.9942, 0.7266], ["Zr", 0.5302, 0.0122, 0.9364], ["O", 0.4657, 0.6865, 0.5751], ["O", 0.5871, 0.0639, 0.9977], ["O", 0.547, 0.48, 0.5135], ["O", 0.6144, 0.5373, 0.7407], ["O", 0.9536, 0.9073, 0.631], ["O", 0.6637, 0.2677, 0.8403], ["Zr", 0.2384, 0.236, 0.9177], ["O", 0.721, 0.6555, 0.6118]]}, "structure_after_r2scan": {"lattice_angstrom": [[11.115, 0.0, 0.0], [0.0, 11.115, 0.0], [0.0, 0.0, 30.515]], "sites_fractional": [["Ga", 0.9884, 0.9782, 0.4531], ["Ga", 0.2408, 0.2847, 0.4543], ["Ga", 0.9986, 0.5181, 0.454], ["Ga", 0.2289, 0.7228, 0.4496], ["Ga", 0.4715, 0.009, 0.4708], ["Ga", 0.8077, 0.2763, 0.4591], ["Ga", 0.4899, 0.4707, 0.4575], ["Ga", 0.7425, 0.7922, 0.4582], ["P", 0.1196, 0.394, 0.4066], ["As", 0.3635, 0.1308, 0.4158], ["P", 0.1212, 0.8664, 0.4067], ["As", 0.3853, 0.6194, 0.4112], ["P", 0.6356, 0.3648, 0.4154], ["As", 0.887, 0.128, 0.4085], ["P", 0.6046, 0.8928, 0.4132], ["As", 0.8557, 0.639, 0.4136], ["Ga", 0.0104, 0.2551, 0.363], ["Ga", 0.2447, 0.0001, 0.3656], ["Ga", 0.997, 0.7443, 0.3639], ["Ga", 0.2508, 0.5053, 0.3631], ["Ga", 0.507, 0.2453, 0.3677], ["Ga", 0.7414, 0.0034, 0.3662], ["Ga", 0.5065, 0.7543, 0.3656], ["Ga", 0.7416, 0.5002, 0.3667], ["P", 0.125, 0.125, 0.3187], ["As", 0.375, 0.375, 0.3187], ["P", 0.125, 0.625, 0.3187], ["As", 0.375, 0.875, 0.3187], ["P", 0.625, 0.125, 0.3187], ["As", 0.875, 0.375, 0.3187], ["P", 0.625, 0.625, 0.3187], ["As", 0.875, 0.875, 0.3187], ["Ga", 0.0044, 0.0, 0.2732], ["Ga", 0.2456, 0.25, 0.2732], ["Ga", 0.0044, 0.5, 0.2732], ["Ga", 0.2456, 0.75, 0.2732], ["Ga", 0.5044, 0.0, 0.2732], ["Ga", 0.7456, 0.25, 0.2732], ["Ga", 0.5044, 0.5, 0.2732], ["Ga", 0.7456, 0.75, 0.2732], ["P", 0.125, 0.375, 0.2277], ["As", 0.375, 0.125, 0.2277], ["P", 0.125, 0.875, 0.2277], ["As", 0.375, 0.625, 0.2277], ["P", 0.625, 0.375, 0.2277], ["As", 0.875, 0.125, 0.2277], ["P", 0.625, 0.875, 0.2277], ["As", 0.875, 0.625, 0.2277], ["Ga", 0.0044, 0.25, 0.1821], ["Ga", 0.2456, 0.0, 0.1821], ["Ga", 0.0044, 0.75, 0.1821], ["Ga", 0.2456, 0.5, 0.1821], ["Ga", 0.5044, 0.25, 0.1821], ["Ga", 0.7456, 0.0, 0.1821], ["Ga", 0.5044, 0.75, 0.1821], ["Ga", 0.7456, 0.5, 0.1821], ["P", 0.125, 0.125, 0.1366], ["As", 0.375, 0.375, 0.1366], ["P", 0.125, 0.625, 0.1366], ["As", 0.375, 0.875, 0.1366], ["P", 0.625, 0.125, 0.1366], ["As", 0.875, 0.375, 0.1366], ["P", 0.625, 0.625, 0.1366], ["As", 0.875, 0.875, 0.1366], ["Ga", 0.0059, 0.9973, 0.0904], ["Ga", 0.2456, 0.2514, 0.0923], ["Ga", 0.0021, 0.4973, 0.0877], ["Ga", 0.2515, 0.741, 0.0896], ["Ga", 0.509, 0.9972, 0.0929], ["Ga", 0.7533, 0.2498, 0.0905], ["Ga", 0.4991, 0.504, 0.0877], ["Ga", 0.7522, 0.7398, 0.0904], ["P", 0.1261, 0.3645, 0.044], ["As", 0.38, 0.1277, 0.0498], ["P", 0.1308, 0.8689, 0.0452], ["As", 0.3697, 0.623, 0.0358], ["P", 0.6322, 0.3769, 0.0441], ["As", 0.8837, 0.1247, 0.0424], ["P", 0.6261, 0.8654, 0.0502], ["As", 0.8764, 0.622, 0.0369], ["Ga", 0.0419, 0.2149, 0.9961], ["Ga", 0.2592, 0.9961, 0.0052], ["Ga", 0.0458, 0.7222, 0.9974], ["Ga", 0.2338, 0.4804, 0.9919], ["Ga", 0.5412, 0.2155, 0.0078], ["Ga", 0.7471, 0.9878, 0.0066], ["Ga", 0.4964, 0.7821, 0.9957], ["Ga", 0.7078, 0.5276, 0.9937], ["O", 0.3762, 0.9788, 0.523], ["O", 0.5301, 0.4923, 0.6485], ["O", 0.5914, 0.0612, 0.5087], ["Zr", 0.6195, 0.316, 0.6506], ["O", 0.9991, 0.6305, 0.7842], ["O", 0.0896, 0.4432, 0.5458], ["O", 0.7935, 0.2148, 0.901], ["O", 0.4618, 0.5954, 0.8968], ["Zr", 0.6193, 0.6771, 0.9119], ["O", 0.9029, 0.3108, 0.5921], ["O", 0.1828, 0.6319, 0.7348], ["O", 0.3171, 0.9876, 0.7033], ["Zr", 0.7442, 0.0787, 0.8466], ["O", 0.4793, 0.2217, 0.7825], ["Zr", 0.4023, 0.6036, 0.6304], ["O", 0.1388, 0.2116, 0.4942], ["O", 0.9585, 0.2983, 0.7187], ["O", 0.7977, 0.7019, 0.9206], ["O", 0.9148, 0.3912, 0.4818], ["O", 0.264, 0.3887, 0.942], ["O", 0.31, 0.0897, 0.6012], ["O", 0.7253, 0.052, 0.7819], ["O", 0.2705, 0.7822, 0.5035], ["O", 0.9942, 0.5154, 0.709], ["O", 0.2884, 0.1198, 0.7773], ["Zr", 0.8464, 0.7207, 0.8163], ["O", 0.6895, 0.0977, 0.5865], ["Zr", 0.468, 0.9178, 0.6648], ["O", 0.5673, 0.0525, 0.8742], ["O", 0.8293, 0.6961, 0.6867], ["O", 0.9473, 0.7182, 0.5566], ["Zr", 0.9154, 0.4504, 0.767], ["O", 0.0608, 0.1086, 0.7678], ["O", 0.3784, 0.9152, 0.9743], ["O", 0.5101, 0.7256, 0.6663], ["O", 0.5574, 0.2779, 0.7101], ["O", 0.4999, 0.0996, 0.6503], ["O", 0.2014, 0.846, 0.7949], ["Zr", 0.9086, 0.3744, 0.653], ["Zr", 0.1862, 0.979, 0.7515], ["O", 0.6316, 0.7486, 0.744], ["Zr", 0.2118, 0.0864, 0.5372], ["O", 0.531, 0.4652, 0.8166], ["O", 0.2958, 0.3061, 0.8459], ["Zr", 0.4219, 0.1472, 0.7229], ["O", 0.6593, 0.7028, 0.8424], ["O", 0.1757, 0.1181, 0.9744], ["O", 0.8231, 0.9538, 0.9561], ["Zr", 0.7546, 0.0265, 0.5294], ["O", 0.0854, 0.8701, 0.7129], ["Zr", 0.9914, 0.7126, 0.7192], ["O", 0.3117, 0.8282, 0.6355], ["O", 0.1194, 0.5863, 0.9693], ["Zr", 0.9946, 0.2959, 0.5381], ["O", 0.3582, 0.1142, 0.9048], ["Zr", 0.607, 0.3505, 0.772], ["O", 0.1924, 0.6888, 0.5742], ["O", 0.0317, 0.2641, 0.9386], ["Zr", 0.4899, 0.1065, 0.5782], ["Zr", 0.6257, 0.7691, 0.5709], ["O", 0.3494, 0.3907, 0.4787], ["O", 0.7807, 0.3164, 0.7674], ["Zr", 0.5666, 0.6326, 0.79], ["O", 0.0061, 0.3574, 0.8117], ["Zr", 0.8864, 0.158, 0.7549], ["O", 0.8464, 0.9137, 0.4805], ["Zr", 0.0872, 0.7844, 0.528], ["O", 0.0795, 0.9686, 0.5034], ["Zr", 0.1261, 0.5344, 0.5994], ["O", 0.655, 0.7682, 0.5084], ["O", 0.6011, 0.6498, 0.9803], ["Zr", 0.1986, 0.6701, 0.7971], ["Zr", 0.886, 0.7254, 0.6179], ["O", 0.9499, 0.5393, 0.6201], ["Zr", 0.1664, 0.2502, 0.8004], ["O", 0.1057, 0.1843, 0.5773], ["O", 0.1094, 0.1958, 0.8645], ["O", 0.0893, 0.6491, 0.4764], ["O", 0.8376, 0.0352, 0.7077], ["O", 0.6727, 0.9131, 0.6661], ["Zr", 0.8892, 0.846, 0.9127], ["O", 0.8649, 0.8183, 0.7626], ["O", 0.8903, 0.1632, 0.8261], ["Zr", 0.9516, 0.2855, 0.8766], ["O", 0.5293, 0.2885, 0.5912], ["O", 0.7795, 0.5586, 0.7908], ["Zr", 0.7054, 0.9205, 0.7342], ["O", 0.9816, 0.7252, 0.8617], ["O", 0.1656, 0.9164, 0.5744], ["O", 0.1079, 0.3677, 0.6465], ["O", 0.3804, 0.6335, 0.8046], ["O", 0.1998, 0.5745, 0.8595], ["O", 0.2978, 0.2578, 0.6906], ["Zr", 0.3785, 0.4911, 0.8572], ["Zr", 0.4554, 0.1981, 0.8485], ["Zr", 0.1276, 0.8934, 0.645], ["O", 0.0407, 0.7782, 0.9405], ["O", 0.2109, 0.3945, 0.7649], ["O", 0.6933, 0.4805, 0.934], ["O", 0.9601, 0.4651, 0.8905], ["Zr", 0.199, 0.1967, 0.6386], ["O", 0.505, 0.9111, 0.5922], ["Zr", 0.3368, 0.8297, 0.5654], ["O", 0.2479, 0.5573, 0.6585], ["Zr", 0.7906, 0.0269, 0.6392], ["O", 0.7656, 0.8889, 0.5786], ["O", 0.3732, 0.2046, 0.5343], ["Zr", 0.6569, 0.6181, 0.684], ["Zr", 0.0614, 0.603, 0.902], ["O", 0.5491, 0.2297, 0.948], ["O", 0.3206, 0.4704, 0.5865], ["O", 0.0535, 0.7238, 0.6518], ["O", 0.5581, 0.8397, 0.9339], ["Zr", 0.1726, 0.4553, 0.7054], ["O", 0.7735, 0.219, 0.6553], ["O", 0.8411, 0.1791, 0.5105], ["Zr", 0.4214, 0.3808, 0.5446], ["O", 0.4755, 0.3492, 0.885], ["O", 0.816, 0.9092, 0.8553], ["O", 0.7464, 0.4492, 0.6693], ["Zr", 0.646, 0.3254, 0.9073], ["O", 0.1084, 0.0697, 0.6641], ["O", 0.5329, 0.9884, 0.7277], ["Zr", 0.4998, 0.0179, 0.9355], ["O", 0.4537, 0.6876, 0.5733], ["O", 0.6016, 0.0592, 0.9903], ["O", 0.5439, 0.4777, 0.5139], ["O", 0.5906, 0.5167, 0.7373], ["O", 0.9388, 0.9148, 0.6307], ["O", 0.6374, 0.2542, 0.8402], ["Zr", 0.2169, 0.229, 0.9182], ["O", 0.7099, 0.6627, 0.6136]]}, "definitions": "The barrier for holes is the channel's valence edge less the insulator's, and that for electrons is the insulator's conduction edge less the channel's. By our own rule, the glass's valence edge passes over one filled level for every 20 anions, which in oxides usually puts it 0.2 to 0.7 eV under the highest, and with nitrogen can put it further. Its conduction edge passes over up to as many empty levels that are spread over fewer than ten atoms.", "run_times": ["r²SCAN and HSE06 on the channel's crystal in our DFT code (8 atoms): 49 s on 16 vCPUs (AMD EPYC).", "melt, quench and vibrations of the glass with PET-MAD, 6 runs (99 atoms): 888 to 1,535 s each on 4 vCPUs (AMD EPYC, Intel Xeon).", "r²SCAN relaxation of the glass in our DFT code, 6 runs (99 atoms): 70 to 394 s each on 16 vCPUs (AMD EPYC, Intel Xeon).", "levels of the glass in our DFT code, once with HSE06 and twice with dielectric-dependent PBE0, 6 runs (99 atoms): 195 to 486 s each on 16 vCPUs (AMD EPYC, Intel Xeon).", "melt and quench of the insulator on the channel with PET-MAD, 10 runs (220 atoms): 690 to 1,530 s each on 16 vCPUs (AMD EPYC, Intel Xeon).", "r²SCAN relaxation of the stack in our DFT code, 10 runs (220 atoms): 178 to 397 s each on 16 vCPUs (AMD EPYC, Intel Xeon)."]}